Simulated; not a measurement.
{"formula": "C7H5BrO2", "space_group": "P2_1/c", "property": "band gap", "method": {"name": "HSE06, without phonons or spin–orbit coupling, but for the values that name the coupling", "program": "dft", "known_error": ""}, "notes": ["HSE06's band edges were sought on its k-mesh, at points where the ground state's bands lie at or near their edges, and where its own levels pointed to a narrower gap. So a place that symmetry doesn't fix is usually taken from those bands, and is only rough.", "Coordinates of k are in the reciprocal axes of the conventional cell."], "structure": {"cell": {"a": 11.094, "b": 3.833, "c": 16.868, "beta": 118.9}, "sites": [["C", "4e", 0.044, 0.1787, 0.3678], ["C", "4e", 0.1611, 0.07, 0.4537], ["C", "4e", 0.1645, 0.1782, 0.5339], ["C", "4e", 0.2729, 0.6186, 0.959], ["C", "4e", 0.2772, 0.1069, 0.6175], ["C", "4e", 0.3866, 0.6865, 0.0425], ["C", "4e", 0.3892, 0.5747, 0.1216], ["H", "4e", 0.0377, 0.0684, 0.3055], ["H", "4e", 0.0785, 0.1746, 0.0298], ["H", "4e", 0.2051, 0.1421, 0.184], ["H", "4e", 0.4739, 0.6721, 0.5467], ["H", "4e", 0.479, 0.627, 0.1865], ["O", "4e", 0.0429, 0.6142, 0.6365], ["O", "4e", 0.2847, 0.2133, 0.6963], ["Br", "4e", 0.2744, 0.7132, 0.3535]], "relaxed_in": "r²SCAN+rVV10", "starting_structure": "a measured one from the Crystallography Open Database"}, "values": {"band_gap_eV": 3.2, "gap_type": "indirect", "valence_top_at": "near k = (0, 0.24, 0)", "conduction_bottom_at": "zone-boundary point k = (0.5, 0, 0)", "least_direct_gap_eV": 3.26, "least_direct_gap_at": "near k = (0.11, 0.17, −0.03)", "band_gap_with_spin_orbit_eV": 3.19}, "ground_state": {"method": "r²SCAN+rVV10", "program": "dft", "energy_above_hull_meV_per_atom": 276, "band_gap_eV": 2.39, "magnetic_order": "none"}, "notes_on_the_results": {"notes": ["The gap with spin–orbit coupling is HSE06's, less the 0.01 eV that the coupling takes from the gap in r²SCAN on this structure.", "The remaining notes are on the crystal's structure and ground state.", "Its volume ends 8% smaller than in the measured structure from which it began. The calculation leaves out thermal and zero-point expansion."]}, "run_times": {"this_property": ["HSE06 single point with band energies (60 atoms, 18 k-points, bands at 8 k-points): 54 s on 32 vCPUs (Intel Xeon).", "r²SCAN single point, 2 runs (60 atoms): 5 s (18 k-points) and 9 s (72 k-points) on 16 vCPUs (AMD EPYC).", "r²SCAN single point with band energies, 3 runs (60 atoms, 18 k-points): from 11 s (bands at 54 k-points) to 20 s (bands at 39 k-points) on 16 vCPUs, summing to 49 s.", "r²SCAN+SOC single point with band energies (60 atoms, 18 k-points, with a search for the band edges over many further k-points): 20 s on 16 vCPUs (AMD EPYC).", "Together these used 51 vCPU-minutes.", "Of these, the runs added for a study of the band edges with spin–orbit coupling (methods run: r²SCAN, r²SCAN+SOC) used 22 vCPU-minutes.", "A calculation may also rest on runs that weren't added for it."]}}